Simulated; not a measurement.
{"formula": "BaSr2MnO5", "space_group": "I4/mcm", "property": "refractive index and optical absorption", "method": {"name": "r²SCAN+U by independent particles, moved to HSE06's gap, without excitons, local fields, phonons or spin–orbit coupling", "program": "dft", "known_error": "We have no test on magnets, and in our tests on 54 other crystals with direct gaps over 1.2 eV, it missed the refractive index measured below the gap by 3% on average."}, "notes": ["In a magnet one shift for all transitions is crude, and those within an ion's own shell, which colour many such crystals, are missing.", "The onsets share the error of HSE06's gap. In our tests on 44 magnetic insulators of 3d metals, HSE06 missed the measured gap, mostly an edge of absorption, by 0.7 eV on average, and was usually too wide.", "Coordinates of k are in the reciprocal axes of the conventional cell.", "The remaining notes are on the crystal's structure and ground state.", "In our tests on oxides, the gap in r²SCAN with a U missed measured ones by 0.5 eV on average, and was about as often too wide as too narrow.", "r²SCAN+U can choose the wrong magnetic order, or give one to a crystal that really has none."], "structure": {"cell": {"a": 6.938, "c": 11.521}, "sites": [["Ba", "4a", 0, 0, 0.25], ["Sr", "8h", 0.178, 0.678, 0], ["Mn", "4b", 0, 0.5, 0.25], ["O", "4c", 0, 0, 0], ["O", "16l", 0.1324, 0.6324, 0.3544]], "relaxed_in": "r²SCAN+U (U = 1.7 eV on Mn)", "starting_structure": "a calculated one from the Alexandria database"}, "values": {"refractive_index_at_long_wavelengths": 2.01, "electronic_permittivity": 4.02, "refractive_index_at_589_nm": 2.1, "refractive_index_at_589_nm_by_polarisation": {"across c": 2.05, "along c": 2.19}, "birefringence_at_long_wavelengths": 0.116, "birefringence_at_589_nm": 0.14, "abbe_number": 9.1, "onset_of_direct_absorption_at_1_per_μm_eV": 2.77, "onset_above_band_gap_eV": 0.06, "onset_of_direct_absorption_at_10_per_μm_eV": 2.93, "direct_absorption_at_589_nm_per_μm": 0, "efficiency_of_an_ideal_solar_cell_0.5_μm_thick_by_direct_absorption_percent": 7.2}, "ground_state": {"method": "r²SCAN+U", "program": "dft", "energy_above_hull_meV_per_atom": 75, "magnetic_order": "antiferromagnetic"}, "notes_on_the_results": {"notes": ["Every transition is moved up by 1.24 eV, which makes the least direct gap 2.77 eV, as in HSE06. The band gap in HSE06 is 2.71 eV, and without phonons nothing is absorbed between the two.", "The transition across r²SCAN+U's least direct gap, at a point near k = (0.07, 0.07, 0), is weak: its Kane energy 2|p|²/m is 0.01 eV, as a mean over polarisations (0.01 across c and 0.02 along c). That is summed over the 2 transitions within about 0.03 eV of the lowest. No transition at that point up to 3.0 eV higher has a mean Kane energy of 1 eV.", "Some polarisation reaches 1 per μm at 2.77 eV, and at 2.85 eV all of them do, a spread of 0.09 eV. By axis, it is first reached at 2.85 eV across c and 2.77 eV along c.", "Up to 10 eV, the mean ε₂, smoothed by 0.1 eV, has 8 peaks, of which the lowest in energy and the most prominent are 2.1 at 3.0 eV, 2.0 at 5.2 eV, 3.7 at 7.1 eV and 4.8 at 9.1 eV.", "Sunlight (AM1.5G) offers 3.9 mA/cm² above the band gap of 2.71 eV, of which a film 500 nm thick on a mirror, with no reflection at its front, absorbs 3.2 by direct transitions. With only the radiative loss of a perfect absorber with that gap, a film's efficiency would be 7.2%."]}, "run_times": {"this_property": ["HSE06 single point with band energies (18 atoms, 3×3×3 k-mesh, bands at 7 k-points, spin-polarised): 52 s on 16 vCPUs (AMD EPYC).", "r²SCAN+U single point with independent-particle optics (18 atoms, 128 k-points, 173 bands, k·p interpolation between the k-points, spin-polarised): 3.7 min on 4 vCPUs (AMD EPYC).", "r²SCAN+U single point with independent-particle optics (18 atoms, 128 k-points, 1 k-point for the optics, 67 empty bands, spin-polarised): 2.1 min on 4 vCPUs (AMD EPYC).", "Together these used 37 vCPU-minutes."]}}